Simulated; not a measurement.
{"formula": "Sr3Ag9Ga2", "space_group": "Immm", "property": "Bader charges", "method": {"name": "r²SCAN, with Bader's analysis of the density", "program": "our DFT code", "known_error": "In our tests on over 100 crystals, our DFT code's and VASP's mean charges of an element differed by 0.01 e in the median, and by about 0.3 e at most, in perchlorates, where our DFT code's match a calculation with all the electrons."}, "notes": ["Sites are numbered by element in the order of the structure's list, and are given only where an element's atoms differ by 0.05 e or more.", "A Bader charge is not an oxidation state: in a salt it's usually smaller, and in an alloy it also counts how the atoms share the space.", "Our own script averages the atoms' charges, and gives any maximum of the density on a bond between two like atoms of a non-metal or metalloid to those atoms.", "Electrons between the atoms, as in an electride, count as an atom's unless the density has a maximum there."], "values": {"mean_charges_e": {"Sr": 1.4, "Ag": -0.46, "Ga": -0.05}, "charges_of_unlike_sites_e": {"Ag1": -0.34, "Ag2": -0.41, "Ag3": -0.53}, "mean_basin_volumes_Å3": {"Sr": 19.6, "Ag": 23.9, "Ga": 20.2}}, "structure": {"cell": {"a": 4.668, "b": 10.12, "c": 13.288}, "sites": [["Sr", "2a", 0, 0, 0], ["Sr", "4i", 0, 0, 0.3101], ["Ag", "2d", 0.5, 0, 0.5], ["Ag", "8l", 0, 0.2788, 0.1202], ["Ag", "8l", 0, 0.3582, 0.3279], ["Ga", "4h", 0, 0.2201, 0.5]], "relaxed_in": "r²SCAN", "starting_structure": "a calculated one from the Alexandria database"}, "ground_state": {"method": "r²SCAN", "program": "our DFT code", "energy_above_hull_meV_per_atom": 74, "magnetic_order": "none"}, "run_times": {"this_property": ["Our DFT code, r²SCAN single point with Bader charges (14 atoms, 288 k-points): 15 s on 16 vCPUs (AMD EPYC)."]}}